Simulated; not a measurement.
{"property": "capture of carriers at a defect's level", "host": "monoclinic HfO₂", "formula": "HfO2", "space_group": "P2_1/c", "defect": "Si on a site of Hf next to Sr on a site of Hf", "symbol": "Si_Hf–Sr_Hf", "level": "(0/-1)", "series": ["Capture at the levels of Si_Hf–Sr_Hf in monoclinic HfO₂", "Capture at the (0/-1) level of Si_Hf in monoclinic HfO₂, alone and with a neighbouring defect", "Capture at the (0/-1) level of Sr_Hf in monoclinic HfO₂, alone and with a neighbouring defect"], "method": "Every value is calculated by DFT, and not measured, in our plane-wave PAW DFT code. Each is under its method's name: the screened hybrid HSE06; DD-r²SCAN, which is r²SCAN with a share of 1/ε∞ = 0.22 of unscreened exact exchange; the middle-range hybrid HISS; or plain r²SCAN, whose gap is too narrow. The cell has 144 sites, on r²SCAN's lattice, with one mean-value k-point and smooth cutoffs centred on 510 eV (HSE06 and HISS) and 540 eV (DD-r²SCAN and r²SCAN). Each charge's start came from a search of many sites, shapes and spins in r²SCAN and HSE06, on an earlier build. HSE06 relaxed those starts. To find two states that a downhill path joins, one charge's structure is then given the other charge and relaxed. Each method relaxed both states at those spins, and followed each along the line through the minima, with closed shells kept unpolarised. Lower electronic states were searched for at both minima's structures, and not at the other points. The points take a looser SCF tolerance than the default, which moved a test's energy by under 0.2 meV. Where the carrier leaves its orbital on the defect, the difference of the two curves is extended as a straight line. Levels have Kumagai and Oba's correction (Phys. Rev. B 89, 195205), and count from that method's own band edges. The ions beyond the cell are added, as a second vibration that a point charge displaces, to the relaxation energies, Huang–Rhys factors, light, barriers and cross-sections. Cross-sections follow Alkauskas, Yan and Van de Walle (Phys. Rev. B 90, 075202), on each method's anharmonic curves. All take HSE06's electron–phonon coupling with the bands within 26 meV of the edge, uncorrected for the cell's charge, and a point charge's Sommerfeld factor at HSE06's harmonic mean mass. That analysis is by our own code. There is no spin–orbit coupling, dispersion term, vibrational entropy or narrowing of the gap by vibrations.", "lab_check": {"result": "This kind missed most of the marks that were set before it was compared with measurements. Only its levels passed. The figures are HSE06's, mostly for Si, Ge and GaN, and no gate oxide or silicon nitride was checked.", "levels": "Passed in HSE06 and DD-r²SCAN, and missed in the other two. 55 of 57 were found, and missed by 0.13 eV on average (10% of the gap), and by up to 0.67. DD-r²SCAN's missed by 0.13, HISS's by 0.18 and r²SCAN's by 0.28. Differences within a host missed by 0.14 eV, which is 90% of their mean size, though those over 0.2 eV had the right sign in 93% of pairs. The only three in oxides (Ga₂O₃ and ZnO) were all about 0.4 eV too shallow (34 to 71% of their depth). HSE06's gaps of GaN and AlN are 8% too narrow, and the other hybrids' 5 to 16% too wide. Oxides' gaps may be further off.", "relaxation_energies": "Missed. 20 were too large by 0.17 eV on average (53% of the measured mean), as an offset and not a factor, and the other hybrids' were larger still. In GaN about 0.07 eV of that comes from how the measured ones are defined. Changes within a host were good to 28%, and those over 0.1 eV had the right sign in 96% of pairs. Ten phonon energies were 37% too low, largely as they leave out the ions beyond the cell.", "light": "Missed. All 16 energies were too low, by 0.45 eV on average (17%; DD-r²SCAN's missed by 12% and HISS's by 11%) and by up to 1.3 in ZnO, though changes over 0.2 eV within a host all had the right sign. Ten widths in GaN were within 11% on average, but their order was unreliable.", "cross_sections": "Missed badly. 30 of 44 got a value. The 16 that release under three times their relaxation energy were off by a median factor of 10, and by up to 10⁵. The other 14 were off by a median factor of about 6,000, and by up to 10¹⁰ or more, nearly all too low, as were all 7 at attractive centres.", "barriers": "Missed. The cross-sections' own had a value for only 11, which missed by 0.02 eV on average, or as much as their size. Of the 16 classical barriers on the curves, 8 were under 0.1 eV, and the rest were 0.12 to 2.3 eV. So a high barrier or a small cross-section here doesn't show that the real capture is slow."}, "known_error": "A random sample, of 69 levels of 25 defects, was repeated in HSE06 in a cell about twice as large, at one k-point. In gaps over 2 eV the levels moved by 0.3% of the gap on average, the relaxation energies by 1.5% of their mean and the barriers by 5% of theirs. In narrower gaps those were 1.3%, 7% and 27%, the last mostly in a few cases. Cross-sections typically moved under twofold, but at worst by over 10⁵ (in Ge). By the later, fuller set of those repeats, about one in nine distances between the minima, and one in seven Huang–Rhys factors, moved by 10% or more. Searching 26 crossings in all coordinates changed their barriers by about 20% of their mean, and lowered 5 by over 0.1 eV. In a small cell, VASP's HSE06 repeated 172 sums of the two relaxation energies to 0.3% of their mean in the wider gaps, and to 0.5% in the narrower. In one more it ended in another electronic state, and was 55% higher. A barrier that rests on an extended curve is rough. Searching 61 defects again, with three times the random moves, found a lower state at 7 of their 183 stable charges (4%).", "definitions": "Q is the mass-weighted distance along the straight line from the higher charge's minimum (x = 0) to the lower's (x = 1). A charge's relaxation energy is its energy at the other's structure above its own minimum. Its phonon energy is from the cell's curvature along Q about that minimum, and its Huang–Rhys factor counts the phonons in its relaxation. A barrier on the curves is the least classical energy at which the two states meet, with the carrier at its band's edge. Tunnelling or a crossing off the line can make a real activation energy far lower, and a repulsive centre's field adds to it. Marcus's is (released − λ)²/4λ, for the mean relaxation energy λ, where the two are within twofold. A capture is inverted if it releases more than the final charge's relaxation energy. Light's energies are vertical ones, between the level and that band's edge. They're given where they lie in the gap and both charges keep the carrier on the defect, and don't show that it glows. A width is at half height, for a Gaussian. It takes one vibration along the line for all those in the cell, and so is narrower than they would give wherever soft and stiff ones both take part. A cross-section is for direct capture by many phonons alone, into one final structure, and is the coefficient over √(3kT/m), with the density-of-states mass. It leaves out capture through excited or hydrogen-like states, other vibrations, Auger capture and light, so a real one can be far larger. The carrier is taken to be in its band, though many oxides trap holes by themselves. A host's atom between the sites, with an empty site beside it, has sometimes just swung aside by about 1 Å, with its bonds whole. A small v is a vacancy.", "notes_with_values_in_HSE06_unless_they_name_another_method": ["In this host HSE06 traps a hole with no defect, about 0.11 eV from its band's edge. So a defect binds one only by as much as its level is deeper than that.", "Some of these results are doubtful; see the notes after them."], "band_gap_eV": {"HSE06": 5.72, "DD-r²SCAN": 6.58, "HISS": 6.58, "r²SCAN": 4.59}, "level_above_valence_band_eV": {"HSE06": 1.77, "DD-r²SCAN": 2.06, "HISS": 2.4, "r²SCAN": 0.76}, "distance_between_the_minima_u½Å": {"HSE06": 3.57, "DD-r²SCAN": 3.54, "HISS": 3.52, "r²SCAN": 3.66}, "longest_move_of_an_atom_Å": {"HSE06": 0.37, "DD-r²SCAN": 0.37, "HISS": 0.37, "r²SCAN": 0.37}, "part_of_each_relaxation_energy_from_ions_beyond_the_cell_eV": 0.28, "states": [{"charge": 0, "net_spin_μB": 0, "structure_in_HSE06": "One O lies between the sites, with 1 O at 1.44 Å, 1 Si at 1.80 Å, 2 Hf at 2.41 to 2.86 Å and 1 Sr at 2.91 Å. One Si lies 0.56 Å from a 7-fold site of Hf, with 5 O at 1.65 to 1.81 Å. One Sr lies 0.35 Å from a 7-fold site of Hf, with 7 O at 2.26 to 2.91 Å. A 3-fold site of O is empty, 1.20 Å from the O, 2.45 Å from the Si and 1.72 Å from the Sr.", "relaxation_energy_eV": {"HSE06": 2.4, "DD-r²SCAN": 2.51, "HISS": 3.02, "r²SCAN": 1.37}, "phonon_energy_meV": {"HSE06": 65, "DD-r²SCAN": 65, "HISS": 71, "r²SCAN": 56}, "Huang_Rhys_factor": {"HSE06": 36.0, "DD-r²SCAN": 38.0, "HISS": 42.0, "r²SCAN": 23.0}}, {"charge": -1, "net_spin_μB": 1, "structure_in_HSE06": "One Si lies 0.46 Å from a 7-fold site of Hf, with 5 O at 1.66 to 1.84 Å. One Sr lies 0.36 Å from a 7-fold site of Hf, with 7 O at 2.27 to 2.61 Å. Those two atoms are 3.74 Å apart.", "relaxation_is_a_rough_one_from_an_extended_curve_in": "HSE06, HISS and r²SCAN", "relaxation_energy_eV": {"HSE06": 4.1, "DD-r²SCAN": 4.3, "HISS": 4.53, "r²SCAN": 3.66}, "phonon_energy_meV": {"HSE06": 39, "DD-r²SCAN": 40, "HISS": 42, "r²SCAN": 36}, "Huang_Rhys_factor": {"HSE06": 100.0, "DD-r²SCAN": 100.0, "HISS": 110.0, "r²SCAN": 98.0}}], "electron_capture": {"reaction": "Si_Hf–Sr_Hf(0) + e⁻ → Si_Hf–Sr_Hf(-1)", "centre": "neutral", "energy_released_eV": {"HSE06": 3.95, "DD-r²SCAN": 4.52, "HISS": 4.18, "r²SCAN": 3.83}, "barrier_rests_on_an_extended_curve_in": "HSE06, DD-r²SCAN, HISS and r²SCAN", "barrier_on_the_curves_eV": {"HSE06": 0.0, "DD-r²SCAN": 0.0, "HISS": 0.01, "r²SCAN": "0.0 to 0.3, by where the extension begins"}, "Marcus's_barrier_eV": {"HSE06": 0.04, "DD-r²SCAN": 0.09, "HISS": 0.01}, "emitted_light_eV": {"DD-r²SCAN": 0.22}, "no_cross_section": "No usable electron–phonon coupling was obtained."}, "hole_capture": {"reaction": "Si_Hf–Sr_Hf(-1) + h⁺ → Si_Hf–Sr_Hf(0)", "centre": "attractive", "energy_released_eV": {"HSE06": 1.77, "DD-r²SCAN": 2.06, "HISS": 2.4, "r²SCAN": 0.76}, "barrier_on_the_curves_eV": {"DD-r²SCAN": 0.06, "HISS": 0.07}, "Marcus's_barrier_eV": {"HSE06": 0.17, "DD-r²SCAN": 0.13, "HISS": 0.13}, "absorbed_light_that_frees_the_carrier_eV": {"DD-r²SCAN": 6.36}, "no_cross_section": "No usable electron–phonon coupling was obtained."}, "agreement_between_methods": {"the_level_lies": {"in the gap's lower half": "HSE06, DD-r²SCAN, HISS and r²SCAN"}, "the_lower_barrier_on_the_curves_is": {"the electron's": "HSE06, DD-r²SCAN and HISS"}, "the_electron's_capture_is": {"not inverted": "HSE06 and HISS", "inverted": "DD-r²SCAN and r²SCAN"}, "the_hole's_capture_is": {"not inverted": "HSE06, DD-r²SCAN, HISS and r²SCAN"}, "range_of_λ_among_the_hybrids_as_percent_of_its_mean": 15}, "atoms_in_HSE06": {"orbital_that_takes_the_carrier": "By Löwdin's projections at x = 0.5 and one k-point, which can make like atoms differ, it has 43% on O1 (mostly p) and 42% on O2 (mostly p), and 1% on the half of the atoms that is furthest from the defect.", "bonds_and_near_distances_that_change_most_Å_from_0_to_-1": ["O2–O1 1.444 → 2.084", "O1–Sr1 2.910 → 2.615", "Hf2–O1 2.859 → 3.060", "Hf3–O2 2.253 → 2.099", "Hf1–O1 2.413 → 2.264", "Hf2–O2 2.291 → 2.155"], "columns": "atom | place at x = 0, in Å from the defect's middle | move to x = 1, in Å | moments at x = 0 and 1, in μB | Bader charges likewise", "nearest_atoms": ["O1 | -0.91 -0.09 -0.37 | 0.32 0.03 0.02 | 0.00 0.43 | -0.84 -1.25", "Si1 | -0.88 -1.60 0.62 | 0.04 0.10 -0.04 | 0.00 0.01 | 3.29 3.28", "Sr1 | 1.63 1.27 0.04 | 0.00 0.00 0.01 | 0.00 0.01 | 1.61 1.61", "O2 | -2.07 0.02 -1.22 | -0.30 0.10 -0.19 | 0.00 0.47 | -0.76 -1.06", "O3 | 0.65 -2.19 0.62 | 0.01 -0.02 0.04 | 0.00 0.01 | -1.54 -1.53", "O4 | -1.94 -2.54 1.58 | 0.02 0.03 -0.04 | 0.00 0.00 | -1.55 -1.53", "O5 | -0.34 -0.53 1.98 | 0.01 -0.01 0.09 | 0.00 0.02 | -1.50 -1.48", "O6 | -1.60 -2.43 -0.81 | 0.01 0.05 -0.03 | 0.00 0.00 | -1.52 -1.51", "O7 | 0.69 3.22 0.71 | 0.00 0.01 0.01 | 0.00 0.00 | -1.35 -1.35", "O8 | 2.65 -0.16 1.52 | 0.01 0.00 0.01 | 0.00 0.00 | -1.40 -1.40", "Hf1 | -0.60 1.17 -2.40 | -0.04 -0.11 0.09 | 0.00 -0.01 | 2.72 2.74", "O9 | 1.06 2.13 -2.11 | -0.04 -0.01 0.03 | 0.00 0.00 | -1.35 -1.35", "O10 | 3.08 -0.19 -1.26 | 0.01 -0.01 -0.01 | 0.00 0.00 | -1.40 -1.40", "O11 | 3.07 2.58 1.70 | 0.01 0.01 0.01 | 0.00 0.00 | -1.40 -1.40", "Hf2 | -3.23 1.53 0.05 | 0.03 -0.04 -0.03 | 0.00 0.00 | 2.76 2.77", "Hf3 | -2.78 -1.57 -2.65 | -0.01 0.04 0.01 | 0.00 0.01 | 2.76 2.76"]}, "curves_in_HSE06": {"columns": "x | Q in u½Å | the cell's energy in eV above its own minimum, of Si_Hf–Sr_Hf(0) | of Si_Hf–Sr_Hf(-1). Brackets mark a point that the curve leaves out, as one charge's electrons are changing their state there or before it, and a dash one that wasn't obtained.", "points": ["-0.50 | -1.77 | 2.658 | –", "-0.39 | -1.39 | 1.447 | –", "-0.28 | -0.98 | 0.631 | –", "-0.18 | -0.66 | 0.252 | (4.335)", "0.00 | 0.00 | 0.000 | (3.858)", "0.25 | 0.89 | 0.297 | 1.986", "0.50 | 1.78 | 0.923 | 0.761", "0.75 | 2.68 | 1.594 | 0.165", "1.00 | 3.57 | 2.120 | 0.000", "1.22 | 4.36 | (2.428) | 0.103", "1.55 | 5.53 | (2.772) | 0.539", "1.94 | 6.92 | – | 1.327", "2.41 | 8.61 | – | 2.687"]}, "host_crystal": {"primitive_cell_Å": ["5.1136 0.0000 -0.0068", "0.0000 5.1816 0.0000", "-0.8647 0.0000 5.2237"], "supercell_matrix": [[-1, 2, -1], [1, 2, 1], [2, -1, -1]], "nearest_image_Å": 12.4, "means_over_directions_in_r²SCAN": {"optical_permittivity": 4.55, "static_permittivity": 17.6, "mean_longitudinal_optical_phonon_meV": 83}, "masses_of_one_band_and_valley_in_HSE06": {"electron": {"density_of_states": 1.6, "harmonic_mean": 1.3}, "hole": {"density_of_states": 3.1, "harmonic_mean": 2.7}}}, "notes_on_the_results": {"notes_with_values_in_HSE06_unless_they_name_another_method": ["At the other charge's structure Si_Hf–Sr_Hf(0) has a lower electronic state than the one whose values are given: by 0.51 eV in HSE06 (net spin 0 μB), 0.59 eV in DD-r²SCAN (net spin 0 μB), 0.53 eV in HISS (net spin 0 μB) and 0.40 eV in r²SCAN (net spin 2 μB).", "Si_Hf–Sr_Hf(-1) is never the lowest charge (a negative U), by at least 0.12 eV: 0 and -2 are equal at 1.65 eV from the valence band's edge.", "In r²SCAN the relaxation energy of Si_Hf–Sr_Hf(0) is from a calculated point that the curves leave out, where the carrier has partly spread. The extended curve passes above it, at 1.60 eV, since the spreading lowers that point and the extension can overshoot."]}, "run_times": ["HSE06 relaxation and search for lower electronic states in our DFT code, 3 runs (144 atoms): 29 to 36 s each on one H100.", "HSE06 in our DFT code: both charges' relaxations, the points of both curves, and the searches for lower electronic states (144 atoms): 246 s on one H100.", "HSE06 relaxation of the perfect supercell, and band edges in the primitive cell, in our DFT code (144 atoms): 19 s on one H200.", "HSE06 electron–phonon couplings with the band edges in our DFT code (144 atoms): 79 s on one H100.", "DD-r²SCAN in our DFT code: both charges' relaxations, the points of both curves, and the searches for lower electronic states (144 atoms): 312 s on one H100.", "DD-r²SCAN relaxation of the perfect supercell, and band edges in the primitive cell, in our DFT code (144 atoms): 17 s on one H200.", "HISS in our DFT code: both charges' relaxations, the points of both curves, and the searches for lower electronic states (144 atoms): 309 s on one H100.", "HISS relaxation of the perfect supercell, and band edges in the primitive cell, in our DFT code (144 atoms): 49 s on one H200.", "r²SCAN in our DFT code: both charges' relaxations, the points of both curves, and the searches for lower electronic states (144 atoms): 1,403 s on 32 vCPUs (AMD EPYC 9755).", "r²SCAN relaxation of the perfect supercell, and band edges in the primitive cell, in our DFT code (144 atoms): 20 s on 32 vCPUs (AMD EPYC)."]}